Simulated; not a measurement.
{"formula": "Cs4Hg3Cl10", "space_group": "I4/mmm", "property": "effective masses", "method": {"name": "r²SCAN+rVV10 without spin–orbit coupling or phonons, as the bare bands' conductivity masses, averaged over each edge's carriers at 300 K", "program": "The DFT code and BoltzTraP2 26.3.1"}, "notes": ["A carrier's mass is the harmonic mean over directions.", "The distance to the next band is the least at one k-point, among the states within 0.1 eV of the edge.", "Spin–orbit coupling on its heavy atoms can change the masses markedly.", "Values are capped at 50 mₑ. A heavier mass is only rough, and the interpolation's noise can make it far too light.", "Coordinates of k are in the reciprocal axes of the conventional cell."], "caution": "Some of these results are doubtful; see the notes after them.", "values": {"electron_mass_mₑ": 0.37, "electron_masses_by_direction_mₑ": {"in the ab plane": 0.26, "along c": 2.3}, "electron_density_of_states_mass_mₑ": 0.44, "effective_density_of_conduction_states_at_300_K_per_cm3": 7.2e+18, "conduction_bottom_at": "Γ", "distance_to_the_next_conduction_band_eV": 1.01, "hole_mass_mₑ": 0.73, "hole_masses_by_direction_mₑ": {"in the ab plane": 0.49, "along c": "over 50"}, "hole_density_of_states_mass_mₑ": 1.1, "effective_density_of_valence_states_at_300_K_per_cm3": 3e+19, "valence_top_at": "zone-boundary point k = (0.5, 0.5, 0.5)", "distance_to_the_next_valence_band_eV": 0.06}, "structure": {"cell": {"a": 5.302, "c": 37.643}, "sites": [["Cs", "4e", 0, 0, 0.3012], ["Cs", "4e", 0, 0, 0.4322], ["Hg", "2a", 0, 0, 0], ["Hg", "4e", 0, 0, 0.1412], ["Cl", "4c", 0, 0.5, 0], ["Cl", "4e", 0, 0, 0.07], ["Cl", "4e", 0, 0, 0.2101], ["Cl", "8g", 0, 0.5, 0.1368]], "relaxed_in": "r²SCAN+rVV10", "starting_structure": "a calculated one from the Alexandria database"}, "ground_state": {"method": "r²SCAN+rVV10", "program": "dft", "energy_above_hull_meV_per_atom": 1, "magnetic_order": "none"}, "notes_on_the_results": {"notes": ["Holes, whose edge lies at the zone-boundary point k = (0.5, 0.5, 0.5): 0.49 mₑ in the ab plane and 880 along c, with a harmonic mean of 0.73. Their density-of-states mass, with all bands and valleys, is 1.12 mₑ. At the edge's own wavevector, the next band lies 0.12 eV lower. Among the states within 0.1 eV of the edge, that vertical distance falls to about 0.06 eV.", "The gap of these bands, 0.41 eV, is well under HSE06's with spin–orbit coupling, 1.00, so a light band's mass is probably too light.", "The remaining notes are on the crystal's structure and ground state.", "In r²SCAN+rVV10, a gap as narrow as this crystal's is often half the real one, or less."], "on_the_method": {"known_error": "These bands' gap is far from HSE06's, which our tests don't cover, and a light band's mass can then be off by a factor of two or more."}}, "run_times": {"this_property": ["r²SCAN+rVV10 single point with band energies, 6 runs (17 atoms, 49 k-points): from 18 s (bands at 21 k-points) to 78 s (bands at 320 k-points) on 16 vCPUs (Intel Xeon), summing to 5.0 min.", "r²SCAN+rVV10 single point with band energies (17 atoms, 49 k-points, bands at 1 k-point): 24 s on 4 vCPUs (Intel Xeon).", "BoltzTraP2, band interpolation and Boltzmann transport (17 atoms, 5 bands, 456 irreducible k-points): 9 s on 4 vCPUs (AMD EPYC).", "Together these used 82 vCPU-minutes."]}}